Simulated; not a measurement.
{"formula": "GaSiSe", "space_group": "R-3m", "property": "spin–orbit splittings at the band edges", "method": {"name": "r²SCAN with spin–orbit coupling", "program": "dft", "known_error": "In our tests on 11 semiconductors with no atom heavier than tellurium, r²SCAN's split-off energies were typically 5% under the measured ones (in Carrier and Wei, arXiv:cond-mat/0403409), while its gaps are usually too narrow, and its spin splittings have had only one test against measurement (Sakano et al., arXiv:1205.3005)."}, "notes": ["The bands, and so the gap, were made self-consistent with spin–orbit coupling, with no atom moved.", "The crystal has an inversion, which with time reversal keeps every level twofold, so no band's spins are split.", "Coordinates of k are in the reciprocal axes of the conventional cell.", "The remaining notes are on the crystal's structure and ground state.", "The gap in r²SCAN+rVV10 is typically 20 to 30% too narrow, by our tests."], "values": {"r²SCAN_gap_without_the_coupling_eV": 1.18, "r²SCAN_gap_with_the_coupling_eV": 1.17, "valence_top_at": "zone-boundary point k = (0, 0, 1.5)", "conduction_bottom_at": "zone-boundary point k = (0, 0, 1.5)", "valence_spin_splitting_meV": 0, "valence_spin_splitting_coefficient_α_eV_Å": 0, "conduction_spin_splitting_meV": 0, "conduction_spin_splitting_coefficient_α_eV_Å": 0}, "structure": {"cell": {"a": 3.801, "c": 33.32}, "sites": [["Ga", "6c", 0, 0, 0.2503], ["Si", "6c", 0, 0, 0.1785], ["Se", "6c", 0, 0, 0.3825]], "relaxed_in": "r²SCAN+rVV10", "starting_structure": "a calculated one, made by putting other elements into a structure from the Materials Project or the Crystallography Open Database and relaxing it with the learned potential PET-OMat"}, "ground_state": {"method": "r²SCAN+rVV10", "program": "dft", "energy_above_hull_meV_per_atom": 4, "magnetic_order": "none"}, "notes_on_the_results": {"notes": ["Without the coupling, neither edge is a threefold level that lies clear of the other bands, so no split-off energy is given."]}, "run_times": {"this_property": ["r²SCAN single point, 2 runs (6 atoms): 6 s (100 k-points) and 6 s (338 k-points) on 4 vCPUs (AMD EPYC).", "r²SCAN single point with band energies, 3 runs (6 atoms, 100 k-points): from 5 s (bands at 21 k-points) to 6 s (bands at 59 k-points) on 4 vCPUs (AMD EPYC), summing to 16 s.", "r²SCAN+SOC single point with band energies (6 atoms, 100 k-points, with a search for the band edges over many further k-points): 8 s on 16 vCPUs (AMD EPYC).", "Together these used 4.0 vCPU-minutes."]}}